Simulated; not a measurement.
{"subject": "A step of wet etching: the Si–N bond of Si(OH)₃–NH₂, attacked in water by H₃PO₄ with H₃O⁺, with 3 further water molecules", "context": "The cluster is a free molecule that stands for one site of silicon nitride, with no lattice to hold it. The etchant is met in hot phosphoric acid. Clusters and etchants are crossed systematically, so this needn't be a workable etch, and one step's rate isn't a film's etch rate.", "cluster_smiles": "O[Si:1](O)(O)[NH2:2]", "etchant_smiles": "[OH:3]P(O)(O)=O.[OH3+]", "numbered_atoms": "1 is the centre, 2 leaves it, and 3 or an atom like it attacks. Protons on N, O, S and halogens are free to move, so the names are of the starting forms.", "total_charge": 1, "method": {"search": "A learned potential (OrbMol-v2), with a correction for the solvent that we fitted to DFT, searched at random for the complexes, intermediates and saddles, with protons passing directly or by way of the other molecules. It kept only paths on which the named etchant breaks the named bond, though a water may bind the centre too, and which leave the cluster's other bonds whole. So an attack by another of the molecules, on another bond or on a capping group may be faster. Most of that search ran on a quicker network that we taught to copy the potential, which then refined the lowest. All structures are closed shells, so no path by way of radicals, or of the solid's own electrons and holes, was searched.", "structures_and_vibrations": "B3LYP-D4 in PySCF, in a C-PCM continuum of water with SMD's radii (but at least 2 Å for metals), then converged the lowest candidates, followed each saddle downhill to both its ends by relaxations in short steps, and gave the vibrations, by differences of its forces. Its basis is def2-SVP on H to F, and def2-TZVP on heavier atoms without the main groups' f functions, with diffuse functions on N, chalcogens and halogens. Every structure, vibration and energy here is from DFT or beyond. ", "energies": "Final energies are single points by PySCF, in the def2-TZVPD basis with density fitting, in SMD's continuum of water at 25 °C, with SMD18's radii for Br and I and at least 2 Å for each metal. Elements past Kr have def2's scalar-relativistic core potentials, and there is no other relativity, no spin–orbit coupling and no counterpoise correction. The second continuum is C-PCM, with 1.2 times the van der Waals radii (1.32 Å for H, and at least 2.4 Å for metals) and no surface tensions. The values in a vacuum are on the same structures. There most ions with two or more negative charges don't bind their last electrons, which only the basis holds in. CCSD(T) is a composite estimate of its basis limit in a vacuum, with ωB97M-V's solvation energy added: Hartree–Fock in quadruple zeta, MP2's correlation extrapolated from triple and quadruple zeta (both by PySCF), and Psi4's DLPNO-CCSD(T) less its local MP2 in triple zeta, with its normal cut-offs, but for a tight one on pairs and looser ones on triples. The bases are jun-cc-pV(n+d)Z for H, B to F and Al to Cl, cc-pwCVnZ for the d block, and aug-cc-pwCVnZ less its highest diffuse shell for the heavier p block, with core potentials from Cu on. The d block's outer cores and the heavier p block's d shells are correlated, and other cores are frozen. On 14 small reactions of ours, the local approximation was 0.014 eV (0.6% of their mean size) from canonical CCSD(T) on average, and at most 0.04 eV (3%), and bound every complex a little too weakly.", "charges_and_bond_orders": "Charges, Wiberg's bond orders (both in intrinsic atomic orbitals) and frontier levels are ωB97M-V's in SMD. Atoms are numbered by their lines in that point's own structure, and angles are in degrees.", "free_energies": "A free energy adds to each method's energy the zero-point and thermal terms of a rigid rotor and harmonic oscillator, with Grimme's free-rotor entropy for soft modes, at 1 mol/L. Each state is the lowest arrangement that was found for it, with no symmetry number or entropy of conformers, so values are for one bond. Changes of conformer and of hydrogen bonds, the moves of protons away from an intermediate's centre or within the reactants' and products' complexes, and a metal's uptake of water are all taken to be fast.", "barriers_and_rates": "The barrier is the largest rise in free energy along the path, from the separate reactants, their complex, or any intermediate that is reached before that rise's top. B3LYP-D4, with estimated thermal terms, judges which minima off the path are so reached. But where such a minimum seemed deep enough to raise the barrier, and its way in lay within about 30 kJ/mol of that top, ωB97M-V at 25 °C settles it for all methods. Every method's barrier is along the path that is lowest by ωB97M-V, which needn't be its own lowest. Rates are Eyring's, with no tunnelling or recrossing. The continuum is that of pure water at 25 °C at every temperature, which is a rough stand-in for a hot or concentrated bath, and its own entropy is counted in the energy. Bringing molecules together costs a gas's entropy here, so a barrier from the separate reactants probably grows too fast with temperature, by roughly 15 kJ/mol in 100 K, and these rates give no reliable activation energy."}, "known_errors": "These calculations missed their check against measurements, in every method. On 31 measured rates of molecules in water, ωB97M-V's barriers are 13 kJ/mol (17%) off on average, which is over a hundredfold in rate. It orders 49 of 53 clearly different pairs of molecules' rates rightly, but its differences are about as far off as the measured ones are large. Against 19 etch rates of Si, Ge and their compounds, each taken as one site's barrier, it's 27 kJ/mol (30%) off, and orders only 16 of 21 clear pairs rightly, so it doesn't predict selectivities. Its 22 activation energies are 30 kJ/mol (51%) too low on average. No molecule tested an oxidation, fluoride's attack on Si, or any bond of Si or Ge but Si–O, and nothing tested HfO₂, ZrO₂, a low-k film or any III–V compound but AlN. For Si–N bonds, ωB97M-V's barriers are 38 kJ/mol (40%) too low on average against six etch rates of silicon nitride, and they wrongly make it faster than silica in dilute HF. In our own tests, three new searches in place of the one, with an earlier and less thorough way of following them up, moved 102 barriers by 4 kJ/mol (6%) on average, 13 of them by over 10, and by at most 26. Converging and vibrating the structures again in a triple-zeta basis on every atom moved 21 smaller cases' barriers by 1.2 kJ/mol (1.4%) on average, and by at most 4. The forces leave out the grid's response. Adding it, on a finer grid, moved 34 structures' free energies by 0.3 kJ/mol on average (0.4% of a typical barrier), and by at most 3.", "separate_reactants": {"about": "The zero of every level is the cluster alone at 1 mol/L, and the etchant together with its waters at 1 mol/L, each in the continuum. That leaves out the coming together of H₃PO₄ and H₃O⁺ from a dilute bath, whose free energy is +10 kJ/mol by ωB97M-V at 1 mol/L, from three waters round each. The etchant's waters are arranged as in a further search, for forms with fewer hydrogen bonds, whose softer vibrations lower the free energy. ", "cluster": {"centre": "Si2", "centre's_charge": 1.91, "centre's_neighbours": [{"atoms": "Si2–N1", "group": "NH₂, which leaves", "length_ang": 1.694, "bond_order": 0.83, "charge": -1.07, "hydrogen_bonds_accepted": 0}, {"atoms": "Si2–O3", "group": "OH", "length_ang": 1.649, "bond_order": 0.73, "charge": -0.92, "hydrogen_bonds_accepted": 0, "angle_from_the_leaving_atom": 118}, {"atoms": "Si2–O4", "group": "OH", "length_ang": 1.646, "bond_order": 0.74, "charge": -0.92, "hydrogen_bonds_accepted": 0, "angle_from_the_leaving_atom": 104}, {"atoms": "Si2–O5", "group": "OH", "length_ang": 1.644, "bond_order": 0.73, "charge": -0.92, "hydrogen_bonds_accepted": 0, "angle_from_the_leaving_atom": 111}], "highest_filled_eV": -10.012, "lowest_empty_eV": 0.642}, "etchant_with_its_waters": {"molecules": "H₄PO₄⁺ + 4 H₂O", "highest_filled_eV": -12.009, "imaginary_modes_counted_as_real_per_cm": ["22i"]}}, "mechanism": "associative: the centre takes a new group, and the bond breaks afterwards", "lowest_path_found": [{"point": "the reactants' complex", "molecules": "SiH₆NO₃⁺ + H₃PO₄ + 4 H₂O", "free_energy_at_25_C_kJ_per_mol": {"ωB97M-V": -13.6, "PBE0-D3(BJ)": -24.5, "r²SCAN-D4": -24.1, "LC-ωPBE-D3(BJ)": -13.5, "ωB97M-V in C-PCM": -16.4}, "energy_without_thermal_terms_by_ωB97M-V_kJ_per_mol": -106.5, "centre": "Si2", "centre's_charge": 1.95, "centre's_neighbours": [{"atoms": "Si2–N5", "group": "NH₃, which leaves", "length_ang": 1.828, "bond_order": 0.54, "charge": -0.81, "hydrogen_bonds_accepted": 0}, {"atoms": "Si2–O1", "group": "OH", "length_ang": 1.617, "bond_order": 0.79, "charge": -0.91, "hydrogen_bonds_accepted": 1, "angle_from_the_leaving_atom": 102}, {"atoms": "Si2–O3", "group": "OH", "length_ang": 1.617, "bond_order": 0.8, "charge": -0.9, "hydrogen_bonds_accepted": 0, "angle_from_the_leaving_atom": 108}, {"atoms": "Si2–O4", "group": "OH", "length_ang": 1.606, "bond_order": 0.83, "charge": -0.92, "hydrogen_bonds_accepted": 0, "angle_from_the_leaving_atom": 107}]}, {"point": "saddle 1", "what": "Between the two ends of its descents, Si2–O10 forms.", "unstable_mode_per_cm": "147i", "that_mode_mostly_changes": ["Si2–O10"], "free_energy_at_25_C_kJ_per_mol": {"ωB97M-V": 2.6, "PBE0-D3(BJ)": -2.0, "r²SCAN-D4": -6.5, "LC-ωPBE-D3(BJ)": 6.2, "ωB97M-V in C-PCM": 9.3}, "energy_without_thermal_terms_by_ωB97M-V_kJ_per_mol": -104.7, "centre": "Si2", "centre's_charge": 1.89, "centre's_neighbours": [{"atoms": "Si2–N5", "group": "NH₃, which leaves", "length_ang": 1.867, "bond_order": 0.51, "charge": -0.78, "hydrogen_bonds_accepted": 0}, {"atoms": "Si2–O1", "group": "OH", "length_ang": 1.633, "bond_order": 0.75, "charge": -0.9, "hydrogen_bonds_accepted": 1, "angle_from_the_leaving_atom": 96}, {"atoms": "Si2–O3", "group": "OH", "length_ang": 1.623, "bond_order": 0.8, "charge": -0.92, "hydrogen_bonds_accepted": 0, "angle_from_the_leaving_atom": 95}, {"atoms": "Si2–O4", "group": "OH", "length_ang": 1.634, "bond_order": 0.77, "charge": -0.9, "hydrogen_bonds_accepted": 0, "angle_from_the_leaving_atom": 94}, {"atoms": "Si2–O10", "group": "O(P)", "length_ang": 2.351, "bond_order": 0.21, "charge": -1.01, "hydrogen_bonds_accepted": 1, "angle_from_the_leaving_atom": 174}]}, {"point": "intermediate 1", "what": "an adduct", "molecules": "SiH₈PNO₇ + H₃O⁺ + 3 H₂O", "free_energy_at_25_C_kJ_per_mol": {"ωB97M-V": -28.3, "PBE0-D3(BJ)": -32.0, "r²SCAN-D4": -34.7, "LC-ωPBE-D3(BJ)": -27.6, "ωB97M-V in C-PCM": -19.3}, "energy_without_thermal_terms_by_ωB97M-V_kJ_per_mol": -135.5, "centre": "Si2", "centre's_charge": 1.86, "centre's_neighbours": [{"atoms": "Si2–N5", "group": "NH₃, which leaves", "length_ang": 1.947, "bond_order": 0.43, "charge": -0.77, "hydrogen_bonds_accepted": 0}, {"atoms": "Si2–O1", "group": "OH", "length_ang": 1.672, "bond_order": 0.69, "charge": -0.9, "hydrogen_bonds_accepted": 1, "angle_from_the_leaving_atom": 87}, {"atoms": "Si2–O3", "group": "OH", "length_ang": 1.653, "bond_order": 0.74, "charge": -0.93, "hydrogen_bonds_accepted": 0, "angle_from_the_leaving_atom": 88}, {"atoms": "Si2–O4", "group": "OH", "length_ang": 1.665, "bond_order": 0.71, "charge": -0.92, "hydrogen_bonds_accepted": 0, "angle_from_the_leaving_atom": 87}, {"atoms": "Si2–O10", "group": "O(P)", "length_ang": 1.815, "bond_order": 0.49, "charge": -0.98, "hydrogen_bonds_accepted": 0, "angle_from_the_leaving_atom": 178}]}, {"point": "saddle 2", "what": "Between the two ends of its descents, Si2–N5 breaks and H15 moves from O1 to N5.", "unstable_mode_per_cm": "126i", "that_mode_mostly_changes": ["N5–H15"], "free_energy_at_25_C_kJ_per_mol": {"ωB97M-V": -4.9, "PBE0-D3(BJ)": -7.8, "r²SCAN-D4": -11.4, "LC-ωPBE-D3(BJ)": 1.1, "ωB97M-V in C-PCM": -1.7}, "energy_without_thermal_terms_by_ωB97M-V_kJ_per_mol": -94.4, "centre": "Si2", "centre's_charge": 1.95, "centre's_neighbours": [{"atoms": "Si2–N5", "group": "NH₃, which leaves", "length_ang": 3.046, "bond_order": 0.06, "charge": -0.87, "hydrogen_bonds_accepted": 1}, {"atoms": "Si2–O1", "group": "OH", "length_ang": 1.635, "bond_order": 0.74, "charge": -0.88, "hydrogen_bonds_accepted": 1, "angle_from_the_leaving_atom": 70}, {"atoms": "Si2–O3", "group": "OH", "length_ang": 1.632, "bond_order": 0.75, "charge": -0.88, "hydrogen_bonds_accepted": 1, "angle_from_the_leaving_atom": 79}, {"atoms": "Si2–O4", "group": "OH", "length_ang": 1.635, "bond_order": 0.74, "charge": -0.88, "hydrogen_bonds_accepted": 1, "angle_from_the_leaving_atom": 79}, {"atoms": "Si2–O10", "group": "O(P)", "length_ang": 1.638, "bond_order": 0.67, "charge": -0.97, "hydrogen_bonds_accepted": 0, "angle_from_the_leaving_atom": 173}], "other_changing_bonds": [{"atoms": "N5–H15", "length_ang": 2.157, "bond_order": 0.04}]}, {"point": "the products' complex", "molecules": "SiH₅PO₇ + NH₄⁺ + 4 H₂O", "free_energy_at_25_C_kJ_per_mol": {"ωB97M-V": -78.3, "PBE0-D3(BJ)": -84.6, "r²SCAN-D4": -85.7, "LC-ωPBE-D3(BJ)": -77.2, "ωB97M-V in C-PCM": -82.9}, "energy_without_thermal_terms_by_ωB97M-V_kJ_per_mol": -170.2, "centre": "Si2", "centre's_charge": 1.96, "centre's_neighbours": [{"atoms": "Si2–N5", "group": "NH₄, which leaves", "length_ang": 3.844, "bond_order": 0, "charge": -0.61, "hydrogen_bonds_accepted": 0}, {"atoms": "Si2–O1", "group": "OH", "length_ang": 1.629, "bond_order": 0.75, "charge": -0.88, "hydrogen_bonds_accepted": 1}, {"atoms": "Si2–O3", "group": "OH", "length_ang": 1.624, "bond_order": 0.78, "charge": -0.91, "hydrogen_bonds_accepted": 0}, {"atoms": "Si2–O4", "group": "OH", "length_ang": 1.62, "bond_order": 0.79, "charge": -0.92, "hydrogen_bonds_accepted": 1}, {"atoms": "Si2–O10", "group": "O(P)", "length_ang": 1.653, "bond_order": 0.65, "charge": -0.98, "hydrogen_bonds_accepted": 0}]}], "barrier": {"at_25_C_kJ_per_mol": {"ωB97M-V": 23.4, "PBE0-D3(BJ)": 24.1, "r²SCAN-D4": 23.3, "LC-ωPBE-D3(BJ)": 28.7, "ωB97M-V in C-PCM": 25.7}, "range_over_the_methods_kJ_per_mol": 5.4, "that_range_as_percent_of_ωB97M-V's_barrier": 23, "by_ωB97M-V_it_runs": "from intermediate 1 to saddle 2", "its_parts_by_ωB97M-V_kJ_per_mol": {"energy_in_a_vacuum": 28.8, "the_continuum": 12.2, "zero_point_energy": -14.4, "thermal_enthalpy": 2.9, "minus_T_times_entropy": -6.2}, "the_same_rise_by_the_structures'_B3LYP-D4_kJ_per_mol": 11.8}, "rates": [{"celsius": 25, "barrier_by_ωB97M-V_kJ_per_mol": 23.4, "log10_of_the_rate_per_second_with_1_mol_per_L_of_etchant_with_its_parts_together": {"ωB97M-V": 8.7, "PBE0-D3(BJ)": 8.6, "r²SCAN-D4": 8.7, "LC-ωPBE-D3(BJ)": 7.8, "ωB97M-V in C-PCM": 8.3}}, {"celsius": 80, "barrier_by_ωB97M-V_kJ_per_mol": 22.5, "log10_of_the_rate_per_second_with_1_mol_per_L_of_etchant_with_its_parts_together": {"ωB97M-V": 9.5, "PBE0-D3(BJ)": 9.3, "r²SCAN-D4": 9.5, "LC-ωPBE-D3(BJ)": 8.7, "ωB97M-V in C-PCM": 8.9}}, {"celsius": 160, "barrier_by_ωB97M-V_kJ_per_mol": 37.5, "log10_of_the_rate_per_second_with_1_mol_per_L_of_etchant_with_its_parts_together": {"ωB97M-V": 8.4, "PBE0-D3(BJ)": 9.0, "r²SCAN-D4": 9.5, "LC-ωPBE-D3(BJ)": 8.0, "ωB97M-V in C-PCM": 7.6}}], "net_reaction": {"about": "That bond's reaction with the neutral reagent, between separate molecules in the continuum with no explicit water, each at 1 mol/L but for water, which is pure. Against eight measured equilibria, ωB97M-V's net reactions are 28 kJ/mol (109%) too favourable for the four in which HF replaces a borate's OH, and 6 (47%) off on average for the rest.", "smiles": "N[Si](O)(O)O + O=P(O)(O)O >> N + O=P(O)(O)O[Si](O)(O)O", "free_energy_at_25_C_kJ_per_mol": {"ωB97M-V": -37.0, "PBE0-D3(BJ)": -35.3, "r²SCAN-D4": -38.9, "LC-ωPBE-D3(BJ)": -35.6, "CCSD(T)": -39.1, "ωB97M-V in C-PCM": -44.4}, "energy_without_thermal_terms_by_ωB97M-V_kJ_per_mol": -47.6}, "starts_in_the_search": 10347, "series": ["Si–NH₂, with NH₂ or OH on the centre, in which what changes is the number of OH groups on the centre", "Si(OH)₃ bound to N, in which what changes is the group that leaves", "M(OH)₃–NH₂, in which what changes is the element M", "Si(OH)₃–NH₂ with each etchant"], "structures_ang": {"the separate cluster": ["N -0.417 1.092 0.897", "Si 0.075 -0.104 -0.197", "O 1.586 -0.743 -0.027", "O -1.065 -1.280 -0.042", "O 0.206 0.508 -1.717", "H -0.840 0.843 1.788", "H 0.068 1.985 0.951", "H 1.810 -1.150 0.822", "H -0.874 -2.156 -0.409", "H -0.549 1.004 -2.066"], "the reactants' complex": ["O -1.005 -1.597 0.584", "Si -1.671 -1.908 -0.856", "O -2.795 -3.070 -0.879", "O -0.664 -2.208 -2.070", "N -2.502 -0.322 -1.223", "O -0.650 0.881 1.522", "P 0.089 1.779 0.453", "O 1.634 1.642 0.685", "O -0.248 3.245 0.842", "O -0.342 1.455 -0.940", "O 1.302 -2.471 1.246", "O 0.485 4.149 3.133", "O 1.135 -0.291 -2.409", "O 2.662 -0.586 -0.195", "H -0.108 -2.019 0.852", "H -3.383 -3.215 -0.122", "H 0.053 -1.542 -2.281", "H -1.800 0.460 -1.194", "H -3.238 -0.081 -0.546", "H -2.944 -0.307 -2.152", "H 2.067 0.774 0.380", "H 0.050 3.579 1.763", "H 1.502 -3.368 0.935", "H 1.893 -1.870 0.729", "H -0.076 3.813 3.852", "H -0.801 -0.064 1.236", "H 1.383 3.857 3.362", "H 0.651 0.473 -2.007", "H 1.413 -0.013 -3.295", "H 2.281 -0.571 -1.109", "H 3.627 -0.602 -0.296"], "saddle 1": ["O 1.073 -1.420 0.503", "Si 1.013 -1.330 -1.126", "O -0.460 -1.304 -1.807", "O 2.340 -0.863 -1.957", "N 1.299 -3.151 -1.425", "O -0.067 2.563 -2.556", "P -0.360 1.844 -1.169", "O -1.651 1.051 -1.228", "O -0.492 3.062 -0.166", "O 0.852 1.000 -0.852", "O -2.446 0.326 1.115", "O -0.881 2.049 2.291", "O -1.405 -1.931 1.663", "O 1.525 0.904 1.786", "H 1.283 -0.619 1.049", "H -1.035 -0.512 -1.666", "H 2.463 0.098 -2.010", "H 2.219 -3.464 -1.092", "H 1.251 -3.394 -2.422", "H -0.802 3.091 -2.914", "H -2.061 -0.615 1.315", "H -0.686 2.798 0.777", "H -2.193 0.571 0.152", "H -1.921 0.977 1.686", "H 0.601 -3.737 -0.950", "H -1.054 2.543 3.108", "H 0.022 1.651 2.365", "H -0.503 -1.880 1.271", "H -1.837 -2.684 1.228", "H 1.520 1.261 0.870", "H 2.394 1.114 2.161"], "intermediate 1": ["O 1.182 0.709 -0.992", "Si 0.441 -0.731 -1.406", "O -0.519 -0.783 -2.751", "O 0.868 -2.125 -0.603", "N 1.966 -1.068 -2.568", "O -2.985 1.007 -0.117", "P -1.628 0.612 0.555", "O -2.093 -0.008 1.924", "O -0.720 1.799 0.751", "O -0.971 -0.489 -0.290", "O -0.118 -0.431 3.700", "O 1.130 1.566 2.510", "O -3.241 -0.045 -2.492", "O 3.014 0.676 1.049", "H 0.633 1.312 -0.448", "H -1.469 -0.577 -2.627", "H 0.298 -2.343 0.149", "H 2.849 -1.100 -2.050", "H 2.068 -0.341 -3.282", "H -3.135 0.620 -1.040", "H -1.369 -0.187 2.590", "H -3.881 -0.774 -2.540", "H 1.883 -1.961 -3.064", "H -0.371 -0.324 4.632", "H 0.297 -1.308 3.640", "H 1.947 1.219 1.972", "H 0.393 1.740 1.816", "H 0.773 0.801 3.056", "H -3.507 0.577 -3.189", "H 3.747 1.299 0.923", "H 2.520 0.662 0.193"], "saddle 2": ["O 0.313 -1.999 -0.141", "Si -0.102 -0.556 -0.790", "O -1.107 -0.632 -2.073", "O 1.161 0.464 -0.983", "N 1.618 -2.129 -2.751", "O -0.912 2.630 0.598", "P -1.653 1.349 1.134", "O -3.118 1.482 0.654", "O -1.533 1.162 2.605", "O -1.023 0.122 0.383", "O 1.382 -1.763 2.433", "O 0.968 0.643 3.136", "O -3.483 0.855 -1.790", "O 1.683 2.184 1.131", "H 0.871 -2.507 -0.762", "H -0.821 -1.060 -2.894", "H 1.856 0.235 -1.619", "H 2.594 -2.335 -2.522", "H 1.649 -1.438 -3.506", "H 0.062 2.656 0.822", "H -3.303 1.246 -0.339", "H -4.264 0.291 -1.906", "H 1.239 -2.983 -3.171", "H 0.951 -2.392 3.034", "H 0.993 -1.937 1.545", "H 1.388 1.230 2.428", "H -0.030 0.817 3.046", "H 1.131 -0.347 2.856", "H -2.714 0.286 -2.018", "H 2.423 2.811 1.127", "H 1.778 1.613 0.336"], "the products' complex": ["O 0.154 -0.623 -2.470", "Si 0.762 0.578 -1.551", "O 1.002 1.888 -2.480", "O 2.123 0.226 -0.747", "N 2.765 2.205 1.298", "O -2.312 1.557 1.017", "P -0.768 1.315 0.986", "O -0.028 2.539 1.378", "O -0.394 0.119 1.918", "O -0.479 0.836 -0.489", "O -0.514 -2.276 1.023", "O 2.185 -2.039 0.558", "O -3.781 -0.228 -0.204", "O -1.921 -2.110 -1.224", "H 0.653 -0.966 -3.227", "H 1.565 2.613 -2.167", "H 2.181 -0.650 -0.247", "H 3.161 1.835 2.169", "H 1.758 2.454 1.439", "H 2.802 1.478 0.558", "H 3.299 3.031 1.005", "H -4.339 0.192 -0.880", "H -0.889 -2.941 1.621", "H -1.067 -2.293 0.186", "H -0.507 -0.839 1.570", "H 2.521 -2.767 0.014", "H 1.236 -2.251 0.725", "H -4.403 -0.680 0.391", "H -2.893 0.860 0.568", "H -2.597 -1.448 -0.962", "H -1.278 -1.617 -1.774"]}, "run_times": ["search by a learned potential (OrbMol-v2) plus a model of solvation (31 atoms): 849 s on 32 vCPUs (AMD EPYC).", "convergence of saddles, with the descents to their ends, by B3LYP-D4 in C-PCM water, in PySCF, 2 runs (31 atoms): 797 to 1,383 s each on 16 vCPUs (AMD EPYC).", "relaxation of the lowest candidates by B3LYP-D4 in C-PCM water, in PySCF, 4 runs (31 atoms): 420 to 663 s each on 16 vCPUs (AMD EPYC).", "vibrations by B3LYP-D4 in C-PCM water, in PySCF, 6 runs (31 atoms): 668 to 1,050 s each on 32 vCPUs (AMD EPYC, Intel Xeon).", "def2-TZVPD single points in PySCF, in four functionals in SMD water, and in ωB97M-V also in C-PCM and a vacuum, 6 runs (31 atoms): 739 to 903 s each on 8 vCPUs (AMD EPYC, Intel Xeon).", "search by a learned potential (OrbMol-v2) plus a model of solvation, 3 runs (4 to 10 atoms): 14 to 237 s each on 4 vCPUs (AMD EPYC).", "relaxation of the lowest candidates by B3LYP-D4 in C-PCM water, in PySCF, 3 runs (4 to 10 atoms): 19 to 100 s each on 4 vCPUs (AMD EPYC, Intel Xeon).", "vibrations by B3LYP-D4 in C-PCM water, in PySCF, 3 runs (4 to 10 atoms): 12 to 106 s each on 4 vCPUs (AMD EPYC).", "search by a learned potential (OrbMol-v2) plus a model of solvation, 3 runs (14 to 21 atoms): 189 to 1,065 s each on 16 vCPUs (AMD EPYC, Intel Xeon).", "relaxation of the lowest candidates by B3LYP-D4 in C-PCM water, in PySCF, 3 runs (14 to 21 atoms): 169 to 338 s each on 8 vCPUs (AMD EPYC, Intel Xeon).", "vibrations by B3LYP-D4 in C-PCM water, in PySCF, 3 runs (14 to 21 atoms): 196 to 357 s each on 16 vCPUs (AMD EPYC, Intel Xeon).", "def2-TZVPD single points in PySCF, in four functionals in SMD water, and in ωB97M-V also in C-PCM and a vacuum, 6 runs (4 to 21 atoms): 14 to 501 s each on 4 vCPUs (AMD EPYC, Intel Xeon)."]}